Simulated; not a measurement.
{"capacitor": "A film of polar (Pca2₁) ZrO₂ (001), 8 cation planes thick, at the polar bulk's lattice, between Ti-ended TiN(111) electrodes, with 1/2 O removed and 1/2 N added for each outermost cation at the top face", "model": "It's a periodic stack at 0 K, which starts as one domain with abrupt, coherent interfaces, though the search may move their outermost anions. One slab of the electrode joins the film's top to the next image's bottom, which shorts the capacitor. The cell's area is 80.0 Å², each plane has 6 of the film's cations, and the electrodes are strained onto it. Unless a change is named, the film starts stoichiometric, with each face ending in half of a plane of O, one for each outermost cation. Polarisation is counted from the cubic fluorite's, with every O kept between its two planes of cations.", "method": "Plane-wave PAW DFT in VASP 6.6.1 at 520 eV, with 2 irreducible k-points, Gaussian smearing of 0.15 eV and no spin. For each face the learned potential PET-MAD proposed structures, from a basin-hopping search of the registry and the outermost atoms' places, at one orientation of the electrode. Where it found several low ones, they were ranked by three DFT steps each, in a film of 6 cation planes whose middle was held as in the bulk. The whole stack's atoms and its third cell vector were then relaxed in r²SCAN+rVV10, with PET-MAD proposing the steps. Every other method is a single point on that structure. A barrier is the distance from the Fermi level to the film's band edge, extrapolated to its outermost cations along the straight line of the electrostatic potential at its middle's atoms, whose slope is the field. In a polar (001) fluorite that line is fitted with a tail from each face, which falls to 31% a plane, so its field is the one that the middle would have without the faces' distortions. r²SCAN+rVV10's edges are those of a crystal that repeats the film's middle, on a Γ-centred mesh and without spin–orbit coupling. Each other method's edges are those, moved by its difference from r²SCAN+rVV10 in the bulk. r²SCAN+rVV10, PBEsol, LDA and RPBE, whose gaps are too small, are each self-consistent in the whole stack, as is TASK, whose gap is wider. The values with HSE06's edges keep r²SCAN+rVV10's potential and Fermi level in the stack. The polarisation is the Berry phase of the crystal that repeats the middle, and the displacement field adds the electrons' response to the film's field, by PBEsol's optical permittivity. A layer's offset is null where it lacks a fifth or more of the bulk's anions. A contact is a pair within 1.2 times the sum of its covalent radii, and isn't a bond where anions lie between two metals.", "known_errors": "These ideal interfaces miss our marks against measured ones, which are rough, oxidised and full of defects. Our 52 barriers with HSE06's edges are a mean of 0.6 eV (28%) off, counting three that we couldn't calculate as wholly wrong, and their changes between electrodes 0.47 eV (94%), with 71% of signs right. In GaN the Fermi level always came out too near the valence band, by up to 1.2 eV. In our own tests, HSE06 in the whole stack differed from its edges alone by a mean of 0.15 eV, and by up to 0.7 (25%). An electrode twice as thick moved two stacks' barriers by up to 0.07 eV (3%), and Quantum ESPRESSO matched VASP's PBEsol barriers to a mean of 0.01 eV (under 1%). The barriers' changes on switching also miss our mark. Eight are a mean of 0.7 eV (130%) from measured ones, which is worse than guessing no change. SrRuO₃'s screening length on BaTiO₃ is 2.1 and 3.4 times two measured ones. An electrode twice as thick moved two stacks' changes by 0.05 eV (14 and 10%). The four built-in voltages that we checked against measurements were a mean of 1.3 V (about 190%) off, and two had the wrong sign. These energies have no measured values to be checked against. Faces of nearly the same energy can have very different barriers, and the search can miss a lower one. Between HfO₂, Hf₀.₅Zr₀.₅O₂ and ZrO₂ on one electrode, beyond the usual shift between those films, 30% of the barriers differed by over 0.25 eV (14% of their mean), and the worst by 2.5 eV, which can reverse the change on switching. So such a difference may come from the face that was found, and not from the film or electrode.", "numerical_checks": {"polarised_upwards": "The relaxation took 11 DFT points, and left a largest force of 0.046 eV/Å. With the faces' tails fitted, r²SCAN+rVV10's voltage across the film, as the top's barrier less the bottom's, is -0.66 V, where a plain line gives -0.66. A single point with spin ended with moments of up to 0.33 µB, on Ti, and an energy 0.106 eV a cell lower. A finer k-mesh moves PBEsol's barriers by up to 0.006 eV (0.2% of its gap), and the voltage across the film from -0.523 to -0.533 V (by 2%). Spin moves r²SCAN+rVV10's barriers by up to 0.033 eV (0.8% of its gap), and the voltage across the film from -0.658 to -0.615 V (by 7%).", "polarised_downwards": "The relaxation took 9 DFT points, and left a largest force of 0.032 eV/Å. With the faces' tails fitted, r²SCAN+rVV10's voltage across the film, as the top's barrier less the bottom's, is 0.72 V, where a plain line gives 0.76. A single point with spin kept some moments, but changed the energy by under 0.005 eV a cell, which is too little to tell whether the stack is magnetic. A finer k-mesh moves PBEsol's barriers by up to 0.002 eV (0.0% of its gap), and the voltage across the film from 0.589 to 0.586 V (by 1%)."}, "doubts": ["Some of these results are doubtful; see the notes after them."], "the_film's_bulk": {"lattice": "stress-free", "atoms_in_its_cell": 12, "that_cell's_r²SCAN+rVV10_edges_A": [5.269, 5.059, 5.081], "angles_deg": [90.0, 90.0, 90.0], "gaps_eV": {"r²SCAN+rVV10": 4.39, "PBEsol": 3.83, "LDA": 3.79, "RPBE": 3.93, "TASK": 5.1, "HSE06": 5.53}, "the_polar_phase's_r²SCAN+rVV10_polarisation_across_the_film_uC_per_cm2": 54.3, "its_PBEsol_optical_permittivity": 5.43}, "the_electrodes": {"crystal": "rock-salt TiN", "face": "Ti-ended TiN(111)", "r²SCAN+rVV10_bulk_a_b_c_A": [4.222, 4.222, 4.222], "principal_strains_to_fit_the_film_percent": [1.9, 1.7], "atomic_planes": 7, "atoms_in_its_first_plane": {"Ti": 10}}, "on_switching": {"about": "Each polarity has its own lowest interfaces, so these include any change in their bonding or registry, which a real electrode may not follow. The effective screening length is ε₀ times the barrier's change over the displacement field's, and is negative where that bonding outweighs the imperfect screening.", "the_bottom_electrode": {"electron_barrier_with_the_polarisation_pointing_away_less_towards_it_eV": {"r²SCAN+rVV10": 0.61, "PBEsol": 0.49, "LDA": 0.47, "RPBE": 0.54, "TASK": 0.82, "the_methods_agree_in_sign": "yes", "PBEsol_on_a_finer_k-mesh": 0.49, "r²SCAN+rVV10_with_spin": 0.58}, "r²SCAN+rVV10_effective_screening_length_A": 0.063}, "the_top_electrode": {"electron_barrier_with_the_polarisation_pointing_away_less_towards_it_eV": {"r²SCAN+rVV10": 0.77, "PBEsol": 0.62, "LDA": 0.6, "RPBE": 0.69, "TASK": 1.09, "the_methods_agree_in_sign": "yes", "PBEsol_on_a_finer_k-mesh": 0.63, "r²SCAN+rVV10_with_spin": 0.76}, "r²SCAN+rVV10_effective_screening_length_A": 0.078}, "built-in_voltage_as_the_top's_electron_barrier_less_the_bottom's_interpolated_to_no_displacement_field_V": {"r²SCAN+rVV10": 0.04, "PBEsol": 0.04, "LDA": 0.03, "RPBE": 0.03, "TASK": 0.02, "the_methods_agree_in_sign": "too close to tell"}, "mean_of_the_two_electron_barriers_upwards_less_downwards_eV": {"r²SCAN+rVV10": -0.08, "PBEsol": -0.07, "LDA": -0.07, "RPBE": -0.08, "TASK": -0.14, "the_methods_agree_in_sign": "yes"}, "energy_polarised_upwards_less_downwards_J_per_m2": {"r²SCAN+rVV10": -0.18, "PBEsol": -0.19, "LDA": -0.19, "RPBE": -0.17, "the_methods_agree_in_sign": "yes", "PBEsol_on_a_finer_k-mesh": -0.2, "r²SCAN+rVV10_with_spin": -0.2}, "r²SCAN+rVV10_voltage_on_the_top_electrode_that_would_make_both_equally_stable_to_first_order_V": 0.21}, "what_the_change_does": {"about": "These are against the same capacitor with no change. The changed face was searched afresh, so they include any change in its reconstruction or registry, which can outweigh a small change's own effect. The O goes to O₂ and the N comes from N₂ at 0 K, with no zero-point energy or correction of the molecule's binding.", "without_the_change": "It stays polar, with 85% of the bulk's polarisation across its middle.", "polarised_upwards": {"outcome": "It stays polar, with 83% of the bulk's polarisation across its middle.", "shift_of_the_top's_electron_barrier_eV": {"r²SCAN+rVV10": -0.06, "PBEsol": -0.06, "LDA": -0.06, "RPBE": -0.07, "TASK": -0.12, "the_methods_agree_in_sign": "yes"}, "energy_of_the_change_eV_for_each_atom_replaced": {"r²SCAN+rVV10": 1.73, "PBEsol": 1.64, "LDA": 1.77, "RPBE": 1.67, "the_methods_agree_in_sign": "yes", "PBEsol_on_a_finer_k-mesh": 1.64, "r²SCAN+rVV10_with_spin": 1.72}}, "polarised_downwards": {"outcome": "It stays polar, with 83% of the bulk's polarisation across its middle.", "shift_of_the_top's_electron_barrier_eV": {"r²SCAN+rVV10": 0.13, "PBEsol": 0.12, "LDA": 0.11, "RPBE": 0.13, "TASK": 0.17, "the_methods_agree_in_sign": "yes"}, "energy_of_the_change_eV_for_each_atom_replaced": {"r²SCAN+rVV10": 2.02, "PBEsol": 1.95, "LDA": 2.09, "RPBE": 1.95, "the_methods_agree_in_sign": "yes", "PBEsol_on_a_finer_k-mesh": 1.97, "r²SCAN+rVV10_with_spin": 2.05}}}, "polarised_upwards": {"outcome": "It stays polar, with 83% of the bulk's polarisation across its middle.", "between_the_outermost_cation_planes_A": 17.59, "barriers_at_the_bottom_and_top_eV": {"HSE06's edges on r²SCAN+rVV10's line-up": {"for_electrons": [1.26, 0.6], "for_holes": [4.31, 4.97]}, "r²SCAN+rVV10": {"for_electrons": [0.85, 0.19], "for_holes": [3.58, 4.24]}, "PBEsol": {"for_electrons": [0.72, 0.2], "for_holes": [3.15, 3.67]}, "LDA": {"for_electrons": [0.7, 0.2], "for_holes": [3.13, 3.63]}, "RPBE": {"for_electrons": [0.74, 0.16], "for_holes": [3.23, 3.81]}, "TASK": {"for_electrons": [1.01, 0.07], "for_holes": [4.14, 5.07]}, "PBEsol_on_a_finer_k-mesh": {"for_electrons": [0.73, 0.19], "for_holes": [3.14, 3.67]}, "r²SCAN+rVV10_with_spin": {"for_electrons": [0.82, 0.2], "for_holes": [3.62, 4.23]}}, "upward_field_in_the_film_MV_per_cm": {"r²SCAN+rVV10": -3.7, "PBEsol": -3.0, "LDA": -2.9, "RPBE": -3.3, "TASK": -5.3}, "r²SCAN+rVV10_in_the_middle": {"upward_polarisation_of_its_structure_at_no_field_uC_per_cm2": 45.2, "upward_displacement_field_uC_per_cm2": 43.4, "strain_across_the_film_percent": 0.2}, "r²SCAN+rVV10_cation_planes_from_the_bottom": {"height_A": [0.0, 2.49, 5.05, 7.59, 10.14, 12.69, 15.25, 17.59], "cations'_offset_above_their_layer's_anions_A": [null, 0.23, 0.24, 0.25, 0.25, 0.24, 0.21, null], "that_offset_in_the_bulk_A": [0.29, 0.29, 0.29, 0.29, 0.29, 0.29, 0.29, 0.29], "states_at_the_Fermi_level_per_eV_and_cation": [0.25, 0.021, 0.0032, 0.0023, 0.01, 0.1, 0.16, 0.3], "nearest_phase_of_each_pair_of_neighbouring_layers": ["polar upwards", "polar upwards", "polar upwards", "polar upwards", "polar upwards", "polar upwards", "polar upwards, but distorted"], "cations'_mean_Bader_charge_e": [2.2, 2.67, 2.68, 2.68, 2.68, 2.67, 2.64, 1.98]}, "r²SCAN+rVV10_interfaces": {"bottom": {"outermost_cations_to_the_electrode's_first_plane_A": 2.77, "that_plane's_buckling_A": 0.15, "outermost_non-metals'_heights_beyond_those_cations_A": {"O": [1.45, 1.47, 1.52, 1.54, 1.61, 1.64]}, "contacts_from_the_film_to_the_electrode": [{"pair": "O–Ti", "per_nm2": 22.5, "shortest_and_mean_A": [2.08, 2.15]}, {"pair": "Zr–Ti", "per_nm2": 26.3, "shortest_and_mean_A": [2.89, 3.45]}], "Bader_charge_of_the_electrode's_nearer_half_e_per_nm2": 5.87, "outermost_non-metals'_mean_Bader_charges_e": {"O": -1.41}, "search": "PET-MAD relaxed 192 structures, and DFT tried 4. In J/m² over the chosen one they had 0.03, 0.00, 0.02, 0.06 in r²SCAN+rVV10, roughly, and -0.03, 0.00, 0.00, 0.08 on PET-MAD."}, "top": {"outermost_cations_to_the_electrode's_first_plane_A": 2.58, "that_plane's_buckling_A": 0.18, "outermost_non-metals'_heights_beyond_those_cations_A": {"N": [1.19, 1.27, 1.27], "O": [1.27, 1.56, 1.56]}, "contacts_from_the_film_to_the_electrode": [{"pair": "O–Ti", "per_nm2": 11.3, "shortest_and_mean_A": [2.05, 2.12]}, {"pair": "N–Ti", "per_nm2": 11.3, "shortest_and_mean_A": [2.07, 2.15]}, {"pair": "Zr–Ti", "per_nm2": 26.3, "shortest_and_mean_A": [2.86, 3.28]}], "the_film_is_reconstructed_here": "Its atoms under the outermost cations lie up to 0.7 Å from the bulk's sites.", "Bader_charge_of_the_electrode's_nearer_half_e_per_nm2": 6.52, "outermost_non-metals'_mean_Bader_charges_e": {"N": -1.82, "O": -1.39}, "search": "PET-MAD relaxed 192 structures, and DFT tried 4. In J/m² over the chosen one they had 0.00, 0.00, 0.00, 0.08 in r²SCAN+rVV10, roughly, and -0.04, 0.00, 0.03, 0.07 on PET-MAD."}}, "r²SCAN+rVV10_structure": {"formula": "O93Zr48N33Ti40", "cell_A": [[5.269, 0.0, 0.0], [0.0, 15.177, 0.0], [0.897, -2.779, 30.041]], "only_these_atoms_are_printed": "those from 0.7 Å inside the outermost cations' planes to 3.7 Å outside", "atoms_x_y_z_A": "Ti 0.66 4.46 -2.86; Ti 3.34 2.98 -2.84; Ti 3.23 6.00 -2.80; Ti 3.33 12.11 -2.78; Ti 0.71 10.50 -2.77; Ti 0.60 1.49 -2.77; Ti 0.59 7.51 -2.76; Ti 3.22 9.04 -2.75; Ti 3.33 15.14 -2.71; Ti 0.68 13.61 -2.71; O 1.55 3.03 -1.64; O 4.18 4.48 -1.61; O 4.03 7.47 -1.54; O 1.46 5.98 -1.52; O 4.13 1.57 -1.47; O 1.42 8.92 -1.45; Zr 5.17 15.16 -0.04; Zr 2.53 7.64 -0.03; Zr 5.22 10.15 0.00; Zr 2.54 12.70 0.01; Zr 2.66 2.50 0.02; Zr 0.01 5.09 0.04; Zr 5.08 12.65 17.51; Zr 2.29 5.30 17.52; Zr 5.22 7.65 17.60; Zr 2.53 10.12 17.61; Zr 2.45 0.13 17.64; Zr 5.06 2.14 17.68; N 0.67 0.34 18.79; O 0.76 9.25 18.87; N 3.33 1.76 18.87; N 0.72 6.12 18.87; O 0.65 3.27 19.15; O 3.29 4.71 19.15; Ti 4.31 0.24 20.09; Ti 1.66 1.68 20.12; Ti 1.48 13.93 20.13; Ti 1.58 7.74 20.14; Ti 4.26 9.34 20.14; Ti 4.32 6.23 20.20; Ti 4.14 12.32 20.21; Ti 1.51 10.77 20.21; Ti 4.10 3.18 20.25; Ti 1.48 4.81 20.27; N 2.38 12.33 21.25; N 5.05 13.84 21.28"}}, "polarised_downwards": {"outcome": "It stays polar, with 83% of the bulk's polarisation across its middle.", "between_the_outermost_cation_planes_A": 17.59, "barriers_at_the_bottom_and_top_eV": {"HSE06's edges on r²SCAN+rVV10's line-up": {"for_electrons": [0.65, 1.37], "for_holes": [4.92, 4.19]}, "r²SCAN+rVV10": {"for_electrons": [0.24, 0.96], "for_holes": [4.19, 3.47]}, "PBEsol": {"for_electrons": [0.23, 0.82], "for_holes": [3.63, 3.04]}, "LDA": {"for_electrons": [0.23, 0.8], "for_holes": [3.59, 3.02]}, "RPBE": {"for_electrons": [0.21, 0.85], "for_holes": [3.76, 3.11]}, "TASK": {"for_electrons": [0.19, 1.16], "for_holes": [4.94, 3.97]}, "PBEsol_on_a_finer_k-mesh": {"for_electrons": [0.23, 0.82], "for_holes": [3.63, 3.04]}}, "upward_field_in_the_film_MV_per_cm": {"r²SCAN+rVV10": 4.1, "PBEsol": 3.3, "LDA": 3.2, "RPBE": 3.7, "TASK": 5.5}, "r²SCAN+rVV10_in_the_middle": {"upward_polarisation_of_its_structure_at_no_field_uC_per_cm2": -45.0, "upward_displacement_field_uC_per_cm2": -43.0, "strain_across_the_film_percent": 0.2}, "r²SCAN+rVV10_cation_planes_from_the_bottom": {"height_A": [0.0, 2.33, 4.9, 7.44, 9.99, 12.54, 15.09, 17.59], "cations'_offset_above_their_layer's_anions_A": [null, -0.23, -0.24, -0.25, -0.25, -0.24, -0.23, null], "that_offset_in_the_bulk_A": [-0.29, -0.29, -0.29, -0.29, -0.29, -0.29, -0.29, -0.29], "states_at_the_Fermi_level_per_eV_and_cation": [0.33, 0.094, 0.037, 0.0032, 0.00076, 0.0011, 0.0085, 0.11], "nearest_phase_of_each_pair_of_neighbouring_layers": ["polar downwards, but distorted", "polar downwards", "polar downwards", "polar downwards", "polar downwards", "polar downwards", "polar downwards"], "cations'_mean_Bader_charge_e": [1.9, 2.64, 2.67, 2.68, 2.68, 2.68, 2.68, 2.28]}, "r²SCAN+rVV10_interfaces": {"bottom": {"outermost_cations_to_the_electrode's_first_plane_A": 2.6, "that_plane's_buckling_A": 0.29, "outermost_non-metals'_heights_beyond_those_cations_A": {"O": [1.28, 1.29, 1.31, 1.36, 1.53, 1.53]}, "contacts_from_the_film_to_the_electrode": [{"pair": "O–Ti", "per_nm2": 22.5, "shortest_and_mean_A": [2.01, 2.15]}, {"pair": "Zr–Ti", "per_nm2": 23.8, "shortest_and_mean_A": [2.74, 3.24]}], "the_film_is_reconstructed_here": "Its atoms under the outermost cations lie up to 0.7 Å from the bulk's sites.", "Bader_charge_of_the_electrode's_nearer_half_e_per_nm2": 5.71, "outermost_non-metals'_mean_Bader_charges_e": {"O": -1.42}, "search": "PET-MAD relaxed 192 structures, and DFT tried 4. In J/m² over the chosen one they had 0.04, 0.00, 0.00, 0.06 in r²SCAN+rVV10, roughly, and -0.00, 0.00, 0.04, 0.44 on PET-MAD."}, "top": {"outermost_cations_to_the_electrode's_first_plane_A": 2.77, "that_plane's_buckling_A": 0.14, "outermost_non-metals'_heights_beyond_those_cations_A": {"N": [1.45, 1.46, 1.51], "O": [1.52, 1.56, 1.65]}, "contacts_from_the_film_to_the_electrode": [{"pair": "N–Ti", "per_nm2": 11.3, "shortest_and_mean_A": [2.07, 2.12]}, {"pair": "O–Ti", "per_nm2": 11.3, "shortest_and_mean_A": [2.09, 2.14]}, {"pair": "Zr–Ti", "per_nm2": 25.0, "shortest_and_mean_A": [2.89, 3.43]}], "Bader_charge_of_the_electrode's_nearer_half_e_per_nm2": 6.67, "outermost_non-metals'_mean_Bader_charges_e": {"N": -1.79, "O": -1.39}, "search": "PET-MAD relaxed 192 structures, and DFT tried 4. In J/m² over the chosen one they had 0.02, 0.00, 0.02, 0.21 in r²SCAN+rVV10, roughly, and -0.02, 0.00, 0.02, 0.17 on PET-MAD."}}, "r²SCAN+rVV10_structure": {"formula": "O93Zr48N33Ti40", "cell_A": [[5.269, 0.0, 0.0], [0.0, 15.177, 0.0], [-1.24, -2.245, 30.051]], "only_these_atoms_are_printed": "those from 0.7 Å inside the outermost cations' planes to 3.7 Å outside", "atoms_x_y_z_A": "N 2.56 9.06 -3.70; N 2.49 6.05 -3.69; N 5.14 7.55 -3.69; Ti 0.88 12.08 -2.70; Ti 3.52 10.64 -2.70; Ti 3.32 4.48 -2.69; Ti 0.68 3.04 -2.69; Ti 3.39 1.53 -2.60; Ti 0.75 6.01 -2.59; Ti 3.44 13.63 -2.58; Ti 0.80 9.09 -2.57; Ti 0.81 15.16 -2.44; Ti 3.41 7.54 -2.42; O 4.39 12.03 -1.53; O 1.75 10.70 -1.53; O 4.14 3.16 -1.36; O 1.49 4.32 -1.31; O 1.79 13.50 -1.29; O 4.41 9.23 -1.28; Zr 0.36 2.55 -0.02; Zr 2.94 5.11 -0.01; Zr 2.78 15.09 0.00; Zr 0.17 12.93 0.01; Zr 0.13 7.66 0.01; Zr 2.80 9.82 0.01; O 4.43 3.49 16.92; Zr 2.68 7.49 17.54; Zr 0.20 0.01 17.55; Zr 0.03 10.18 17.55; Zr 2.71 2.48 17.60; Zr 2.90 12.62 17.62; Zr 0.17 5.17 17.64; N 1.24 6.78 19.03; N 3.98 11.35 19.04; N 1.36 0.85 19.10; O 4.00 14.40 19.11; O 1.41 12.90 19.15; O 1.23 9.91 19.24; Ti 2.11 5.34 20.29; Ti 4.87 6.80 20.30; Ti 4.85 12.87 20.31; Ti 2.18 14.53 20.31; Ti 2.07 8.28 20.34; Ti 2.26 11.36 20.35; Ti 4.88 0.75 20.38; Ti 4.72 3.79 20.40; Ti 4.78 9.98 20.43; Ti 2.13 2.24 20.43"}}, "notes_on_the_results": {"doubts": ["With the film polarised upwards, in r²SCAN+rVV10 a band edge at a face is within 0.3 eV of the Fermi level or past it, so carriers may spill into the film and screen it more than they would with the true gap.", "With the film polarised upwards, the top face's electron barrier hardly rises from PBEsol to r²SCAN+rVV10, though the gap does, so electrons in the film probably pin it, and its value with HSE06's edges may be too high.", "With the film polarised downwards, in r²SCAN+rVV10 a band edge at a face is within 0.3 eV of the Fermi level or past it, so carriers may spill into the film and screen it more than they would with the true gap.", "With the film polarised downwards, the bottom face's electron barrier hardly rises from PBEsol to r²SCAN+rVV10, though the gap does, so electrons in the film probably pin it, and its value with HSE06's edges may be too high.", "In the capacitor that it's compared with, in r²SCAN+rVV10 a band edge at a face is within 0.3 eV of the Fermi level or past it, so carriers may spill into the film and screen it more than they would with the true gap.", "In the capacitor that it's compared with, the top face's electron barrier hardly rises from PBEsol to r²SCAN+rVV10, though the gap does, so electrons in the film probably pin it, and its value with HSE06's edges may be too high."]}, "run_times": ["r²SCAN+rVV10 relaxation of the film's bulk crystal in VASP (12 atoms): 608 s on 32 vCPUs (AMD EPYC).", "r²SCAN+rVV10, PBEsol, LDA, RPBE, TASK band edges of the film's bulk crystal in VASP (12 atoms): 92 s on 32 vCPUs (AMD EPYC).", "HSE06 band edges of the film's bulk crystal in VASP (12 atoms): 2,387 s on 32 vCPUs (AMD EPYC).", "r²SCAN+rVV10 Berry phases and PBEsol optical permittivity of the film's bulk crystal in VASP (12 atoms): 736 s on 32 vCPUs (AMD EPYC).", "r²SCAN+rVV10 relaxation of an electrode's bulk crystal in VASP (8 atoms): 752 s on 16 vCPUs (AMD EPYC).", "r²SCAN+rVV10 relaxation and single points of a molecule in VASP, 2 runs (2 atoms): 178 to 313 s each on 16 vCPUs (AMD EPYC).", "search for an interface's structure with the learned potential PET-MAD, 4 runs (142 atoms): 529 to 816 s each on 32 vCPUs (AMD EPYC, Intel Xeon).", "first relaxation of a capacitor with the learned potential PET-MAD, 18 runs (178 to 214 atoms): 14 to 31 s each on 8 vCPUs (AMD EPYC, Intel Xeon).", "r²SCAN+rVV10 relaxation of a capacitor in VASP, with steps from PET-MAD, 19 runs (178 to 214 atoms): 2,486 to 12,395 s each on 32 vCPUs (AMD EPYC, Intel Xeon).", "r²SCAN+rVV10 single point of a capacitor in VASP, with Bader charges by critic2, 3 runs (214 atoms): 1,626 to 2,128 s each on 32 vCPUs (AMD EPYC, Intel Xeon).", "PBEsol, LDA, RPBE single points of a capacitor in VASP, 3 runs (214 atoms): 1,694 to 2,967 s each on 32 vCPUs (AMD EPYC).", "PBEsol single point of a capacitor in VASP, 3 runs (214 atoms): 2,035 to 3,545 s each on 32 vCPUs (AMD EPYC, Intel Xeon).", "r²SCAN+rVV10 single point of a capacitor with spin in VASP, 3 runs (214 atoms): 3,748 to 5,546 s each on 32 vCPUs (AMD EPYC, Intel Xeon).", "TASK single point of a capacitor in VASP, 3 runs (214 atoms): 1,524 to 2,896 s each on 32 vCPUs (AMD EPYC, Intel Xeon).", "r²SCAN+rVV10 band edges and Berry phase of a crystal that repeats the film's middle in VASP, 3 runs (12 atoms): 78 to 125 s each on 32 vCPUs (AMD EPYC, Intel Xeon)."]}